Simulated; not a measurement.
{"formula": "BaSc(AsO4)2", "space_group": "C2/m", "property": "magnetic ground state among collinear orders", "method": {"name": "r²SCAN", "program": "dft", "known_error": "On oxides and halides that come out as metals without a U in our tests, it told rightly whether a magnet has a net moment or is an antiferromagnet in 25 of 44, and gave moments to 32 of 38 that have no magnetic order. Its competing phases and elements may have used any of our builds. Put on one zero, their energies agreed within 0.13 meV per atom in nine of ten, but about one magnetic run in fifty ended in another state."}, "notes": ["The moments are spins alone, and a site's is that within a sphere whose radius is about 0.4 of its atom's shortest bond.", "A label such as O1 counts that element's sites, in the structure's order.", "r²SCAN can give a metal moments that are too large, or that the real one lacks, and can choose the wrong order."], "caution": "Some of these results are doubtful; see the notes after them.", "structure": {"cell": {"a": 8.452, "b": 5.559, "c": 7.955, "beta": 93.81}, "sites": [["Ba", "2a", 0, 0, 0], ["Sc", "2c", 0, 0, 0.5], ["As", "4i", 0.3795, 0, 0.713], ["O", "4i", 0.247, 0, 0.5413], ["O", "4i", 0.3067, 0, 0.9028], ["O", "8j", 0.0096, 0.2498, 0.3043]], "relaxed_in": "r²SCAN", "starting_structure": "a calculated one from the Alexandria database"}, "values": {"magnetic_order": "ferromagnetic", "kind_of_order_is_decided_in_this_method": false, "net_moment_μB_per_formula_unit": 1.0, "magnetisation_T": 0.062, "site_moments_μB": {"O1": 0.26, "O2": 0.07, "O3": 0.05}, "spin_polarisation_at_fermi_level_percent": -100, "whole_band_gap_of_the_insulating_spin_eV": 5.15, "list_of_orders": [{"order": "parallel spins", "energy_meV_per_magnetic_atom": 0}, {"order": "spins opposed in none of the O1–O1 pairs at 2.86 Å, none at 4.18 Å and all at 7.81 Å", "energy_meV_per_magnetic_atom": 3.0}, {"order": "spins opposed in none of the O1–O1 pairs at 2.86 Å, all at 4.18 Å and none at 7.81 Å", "energy_meV_per_magnetic_atom": 7.6}, {"order": "spins opposed in none of the O1–O1 pairs at 2.86 Å, all at 4.18 Å and all at 7.81 Å", "energy_meV_per_magnetic_atom": 10.3}, {"order": "spins opposed in all of the O1–O1 pairs at 2.86 Å, all at 4.18 Å and none at 7.81 Å (0.2 μB on O)", "energy_meV_per_magnetic_atom": 48}]}, "ground_state": {"method": "r²SCAN", "program": "dft", "energy_above_hull_meV_per_atom": 117}, "notes_on_the_results": {"notes": ["By their coarse meshes of k-points, the list's energies can be several meV off.", "The polarisation is averaged over about 0.1 eV, and is negative since it favours the minority spin.", "The magnetic order is undecided, since the lowest states are too close to rank with confidence. One of them has opposed spins and no net moment, and the values are for another.", "This is the lowest state found from 12 collinear starts. The list's distances and energies, per magnetic atom, are from rougher runs with fewer k-points, on the structure relaxed from parallel spins. With the two compared states relaxed and with the full k-points, the best other state lies 2.4 meV per magnetic atom higher. The list leaves out further states, from +24 up. The atoms that count as magnetic here are 1/4 of the O.", "The ground state's Fermi level lies about 0.5 eV below a gap of about 4.4 eV, with 1 hole between them for every 12 atoms. It is a half-metal, with its gap in the majority spin. The crystal's carriers and moments are those of holes in its anions' p bands. A functional without exact exchange spreads such holes too far, and so can a hybrid on the same symmetric structure. A real crystal would probably trap them, on single anions or in bonds between two, and not be a magnetic metal."]}}